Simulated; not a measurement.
{"formula": "Mg2SnVO6", "space_group": "P1", "property": "lattice thermal conductivity", "of": {"temperature_K": 300}, "method": {"name": "the phonons' Boltzmann equation with three-phonon, four-phonon and isotope scattering but none by spins, and wave-like tunnelling between branches, on forces from r²SCAN+U", "program": "The DFT code, phono3py 4.13 and FourPhonon 1.3, with our own scripts for the force constants", "known_error": "In our test of r²SCAN near 300 K on 44 crystals that are bonded in three dimensions, it lay typically 13% above single crystals' measured values and 50% above polycrystals', and one in ten was off by a factor of 2. None of those was a metal or a magnet, or held hydrogen."}, "notes": ["The crystal is taken as perfectly ordered, and any mixing of its elements on one kind of site, as in a solid solution, would usually lower the conductivity, and greatly if their masses differ widely.", "The conductivity is a mean over directions, for the perfect lattice as it is at 0 K, whether or not that survives to this temperature.", "The force constants were fitted to the forces in 296 randomly displaced supercells, with Born charges found by perturbation theory with PBEsol+U, on the crystal as relaxed in that, with a U of 2.4 eV on V.", "The forces are those of the ferromagnetic state that was calculated, at 0 K. Heat that the spins carry is left out, and so is their scattering of phonons. That scattering would lower the lattice's part, above all where the spins are disordered. In our test at 300 K, MnF₂, MnO and MnTe, and NiO and Fe₂O₃ with a U, came out at 0.7 to 1.4 times their measured conductivities, but Cr₂O₃ at 3.4 times.", "The strongest bonds set the cubic forces' share, which says little of a loosely held atom.", "The carriers' medians are weighted by the heat that each mode carries, and that of the free path needn't be the product of the other two. These medians follow whichever modes still carry the heat, so more scattering can raise them.", "Branches are counted from the lowest at each wavevector.", "The phonons' mesh has 1,089 wavevectors, and a listed mode's share of the heat is that of all its equivalent wavevectors together. The modes nearest Γ also stand for the longer waves that the mesh misses, so their shares, and those of the lowest frequencies, depend on the mesh.", "Tunnelling between branches is in the conductivity, and is left out of the shares of the heat and of the medians.", "An element's sites are numbered in the order in which the structure lists them.", "The heat capacity and the diffusivity too are the vibrations' alone.", "Wavevectors q are in the reciprocal axes of the conventional cell.", "The values leave out spin–orbit coupling.", "The remaining notes are on the crystal's structure and ground state.", "r²SCAN+U can choose the wrong magnetic order, or give one to a crystal that really has none.", "A U can give moments to a compound with one d electron that really has none, as it does the metal SrVO₃, and VO₂, whose ions really pair."], "values": {"conductivity_W_per_m_K": 9.8, "conductivity_by_axis_W_per_m_K": {"a": 9.8, "b": 10, "c": 9.8}, "principal_conductivities_W_per_m_K": [9.2, 9.8, 10], "isotopically_pure_conductivity_W_per_m_K": 9.9, "conductivity_in_100_nm_grains_W_per_m_K": 5.6, "frequency_below_which_heat_is_carried_in_100_nm_grains_cm-1": {"50%": 102, "90%": 302}, "percent_of_heat_by_the_lowest_three_branches_in_100_nm_grains": 81, "lattice_thermal_diffusivity_mm2_per_s": 3.3, "isochoric_heat_capacity_MJ_per_m3_K": 2.93, "heat_carriers": {"median_free_path_nm": 67, "median_speed_km_per_s": 4.2, "median_lifetime_ps": 13, "percent_of_heat_capacity_that_carries_half_the_heat": 0.48}, "frequency_below_which_heat_is_carried_cm-1": {"50%": 74, "90%": 198}, "percent_of_heat_by_frequency_cm-1": {"0 to 50": 22, "50 to 100": 44, "100 to 150": 22, "150 to 200": 2, "200 to 250": 2, "250 to 300": 2, "300 to 350": 2, "over 350": 4}, "percent_of_heat_by_branch": {"1": 28, "2": 34, "3": 27, "4": 1, "5": 1, "6": 1, "7 to 30": 7}, "modes_that_carry_the_most_heat": [{"branch": 3, "at": "q = (0, 0, 1/9)", "equivalent_wavevectors": 2, "frequency_cm-1": 62, "speed_km_per_s": 7.4, "lifetime_ps": 40, "percent_of_heat": 3.2}, {"branch": 3, "at": "q = (1/11, 0, 0)", "equivalent_wavevectors": 2, "frequency_cm-1": 57, "speed_km_per_s": 7.8, "lifetime_ps": 32, "percent_of_heat": 2.6}, {"branch": 3, "at": "q = (1/11, 1/11, 1/9)", "equivalent_wavevectors": 2, "frequency_cm-1": 63, "speed_km_per_s": 7.8, "lifetime_ps": 28, "percent_of_heat": 2.5}, {"branch": 3, "at": "q = (0, 1/11, 0)", "equivalent_wavevectors": 2, "frequency_cm-1": 56, "speed_km_per_s": 7.7, "lifetime_ps": 28, "percent_of_heat": 2.2}, {"branch": 2, "at": "q = (1/11, 1/11, 0)", "equivalent_wavevectors": 2, "frequency_cm-1": 39, "speed_km_per_s": 4.4, "lifetime_ps": 82, "percent_of_heat": 2.1}, {"branch": 1, "at": "q = (0, 1/11, 1/9)", "equivalent_wavevectors": 2, "frequency_cm-1": 38, "speed_km_per_s": 4.3, "lifetime_ps": 78, "percent_of_heat": 1.9}, {"branch": 1, "at": "q = (1/11, 1/11, 0)", "equivalent_wavevectors": 2, "frequency_cm-1": 34, "speed_km_per_s": 4.6, "lifetime_ps": 68, "percent_of_heat": 1.9}, {"branch": 2, "at": "q = (1/11, 1/11, 1/9)", "equivalent_wavevectors": 2, "frequency_cm-1": 36, "speed_km_per_s": 4.4, "lifetime_ps": 66, "percent_of_heat": 1.8}], "heat_capacity_weighted_anharmonic_linewidth_percent_of_frequency": 1.5, "cubic_forces_at_classical_thermal_displacements_percent_of_harmonic": 15, "four_phonon_percent_of_heat_carrying_phonons_scattering": 3, "tunnelling_percent_of_conductivity": 4}, "structure": {"cell": {"a": 5.107, "b": 5.133, "c": 5.451, "alpha": 62.19, "beta": 62.4, "gamma": 60.71}, "sites": [["Mg", "1a", 0, 0, 0], ["Mg", "1a", 0.4945, 0.5075, 0.5037], ["Sn", "1a", 0.791, 0.7901, 0.6346], ["V", "1a", 0.2914, 0.2998, 0.1275], ["O", "1a", 0.088, 0.4002, 0.8375], ["O", "1a", 0.1776, 0.9257, 0.3249], ["O", "1a", 0.3938, 0.6885, 0.8293], ["O", "1a", 0.5479, 0.2015, 0.32], ["O", "1a", 0.6745, 0.0974, 0.8292], ["O", "1a", 0.9088, 0.5825, 0.3209]], "relaxed_in": "r²SCAN+U (U = 1 eV on V)", "starting_structure": "a calculated one from the Alexandria database"}, "ground_state": {"method": "r²SCAN+U", "program": "dft", "energy_above_hull_meV_per_atom": 52, "magnetic_order": "ferromagnetic"}, "notes_on_the_results": {"notes": ["The direction of the lowest principal value lies 37° from the normal to b and c.", "The conductivity would be 3% higher without four-phonon scattering, and unchanged in the relaxation-time approximation.", "Our own correction for the longest sound waves, which phono3py's mesh samples poorly, gives 16% of the conductivity.", "The grains' walls are taken to scatter every phonon. The conductivity in grains includes 0.38 W/(m K) of tunnelling, which was calculated again with the walls' scattering added to the modes' widths.", "Tunnelling isn't calculated again for the mean values without four-phonon scattering and with one isotope of each element, but is held at 0.38 W/(m K).", "By the fitted force constants, the lowest optical mode at Γ is 203 cm⁻¹, with 46% of its kinetic energy on Sn, 28% on O and 18% on Mg (14% on Mg2); and the lowest mode of the waves that double the cell, at q = (0, 1/2, 1/2), is 120 cm⁻¹, with 73% of its kinetic energy on Sn and 14% on O. A mode can be low because its atoms are heavy, so these shares needn't show which atom is held most loosely.", "A separate calculation of its harmonic spectrum, by frozen waves, found no imaginary mode at its own wavevectors."]}, "run_times": {"this_property": ["Drawing of randomly displaced supercells: 4 s on 4 vCPUs (AMD EPYC).", "r²SCAN+U single point, 300 runs (spin-polarised): from 13 s (30 atoms, 18 k-points) to 83 s (50 atoms, 12 k-points) on 16 vCPUs (AMD EPYC), summing to 2.3 h.", "PBEsol+U single point, 4 runs (10 atoms, spin-polarised): from 7 s (48 k-points, light settings) to 20 s (108 k-points) on 4 vCPUs (AMD EPYC), summing to 53 s.", "PBEsol+U search for the lowest filling of the orbitals, 2 runs (10 atoms, 3×3×3 k-mesh, spin-polarised, light settings): 8 to 26 s each on 4 vCPUs (AMD EPYC).", "PBEsol+U relaxation, 2 runs (10 atoms, spin-polarised): 17 s (108 k-points, 8 steps) and 22 s (392 k-points, 2 steps) on 16 vCPUs (AMD EPYC).", "PBEsol+U single point with band energies, 2 runs (10 atoms, 392 k-points, spin-polarised): 21 s (bands at 22 k-points) and 27 s (bands at 263 k-points) on 16 vCPUs (AMD EPYC).", "PBEsol+U DFPT permittivity and Born charges with their ground state (10 atoms, 6×6×6 k-mesh, further k-points of its own for the field's response, spin-polarised): 70 s on 16 vCPUs (AMD EPYC).", "phono3py and FourPhonon, phonon Boltzmann transport with three-phonon scattering and randomly sampled four-phonon processes, after a fit of force constants to given forces (10 atoms, 1,089 three-phonon q-points): 19 min on 16 vCPUs (AMD EPYC).", "Together these used 42 vCPU-hours."]}}